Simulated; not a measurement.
{"formula": "LaRuAsO", "space_group": "P4/nmm", "property": "Bader charges", "method": {"name": "r²SCAN, with Bader's analysis of the density", "program": "our DFT code", "known_error": "In our tests on over 100 crystals, our DFT code's and VASP's mean charges of an element differed by 0.01 e in the median, and by about 0.3 e at most, in perchlorates, where our DFT code's match a calculation with all the electrons."}, "notes": ["A Bader charge is not an oxidation state: in a salt it's usually smaller, and in an alloy it also counts how the atoms share the space.", "Our own script averages the atoms' charges, and gives any maximum of the density on a bond between two like atoms of a non-metal or metalloid to those atoms.", "Electrons between the atoms, as in an electride, count as an atom's unless the density has a maximum there."], "caution": "The crystal's structure or ground state is in some doubt; see the notes after the results.", "structure": {"origin_choice": 2, "cell": {"a": 4.121, "c": 8.586}, "sites": [["La", "2c", 0.25, 0.25, 0.3603], ["Ru", "2a", 0.75, 0.25, 0], ["As", "2c", 0.25, 0.25, 0.8513], ["O", "2b", 0.75, 0.25, 0.5]], "relaxed_in": "r²SCAN", "starting_structure": "a calculated one from the Alexandria database"}, "values": {"mean_charges_e": {"La": 2.01, "Ru": -0.2, "As": -0.46, "O": -1.35}, "mean_basin_volumes_Å3": {"La": 19.5, "Ru": 18.3, "As": 21.6, "O": 13.5}}, "ground_state": {"method": "r²SCAN", "program": "our DFT code", "energy_above_hull_meV_per_atom": 0, "magnetic_order": "none"}, "notes_on_the_results": {"notes": ["The remaining notes are on the crystal's structure and ground state.", "Learned potentials relaxed some other structures of this formula and put them higher, and DFT didn't calculate them, so one may still be lower."]}, "run_times": {"this_property": ["Our DFT code, r²SCAN single point with Bader charges (8 atoms, 576 k-points): 23 s on 4 vCPUs (AMD EPYC)."]}}